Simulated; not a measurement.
{"formula": "SrTiGe3", "space_group": "P6_3/mmc", "property": "Bader charges", "method": {"name": "r²SCAN, with Bader's analysis of the density", "program": "our DFT code", "known_error": "In our tests on over 100 crystals, our DFT code's and VASP's mean charges of an element differed by 0.01 e in the median, and by about 0.3 e at most, in perchlorates, where our DFT code's match a calculation with all the electrons."}, "notes": ["A Bader charge is not an oxidation state: in a salt it's usually smaller, and in an alloy it also counts how the atoms share the space.", "Our own script averages the atoms' charges, and gives any maximum of the density on a bond between two like atoms of a non-metal or metalloid to those atoms.", "Electrons between the atoms, as in an electride, count as an atom's unless the density has a maximum there."], "caution": "The crystal's structure or ground state is in some doubt; see the notes after the results.", "structure": {"cell": {"a": 6.323, "c": 6.07}, "sites": [["Sr", "2c", "1/3", "2/3", 0.25], ["Ti", "2a", 0, 0, 0], ["Ge", "6h", 0.8019, 0.6038, 0.25]], "relaxed_in": "r²SCAN", "starting_structure": "a calculated one from the Alexandria database"}, "values": {"mean_charges_e": {"Sr": 1.37, "Ti": 1.23, "Ge": -0.87}, "mean_basin_volumes_Å3": {"Sr": 18.0, "Ti": 11.7, "Ge": 25.1}}, "ground_state": {"method": "r²SCAN", "program": "our DFT code", "energy_above_hull_meV_per_atom": 76, "magnetic_order": "ferromagnetic", "kind_of_order_is_decided_in_this_method": false}, "notes_on_the_results": {"notes": ["The remaining notes are on the crystal's structure and ground state.", "The magnetic order is undecided, since the lowest states are too close to rank with confidence. DFT often gives a metal weak moments that the real one lacks, so this one's may not be real."]}, "run_times": {"this_property": ["Our DFT code, r²SCAN single point with Bader charges (10 atoms, 8×8×8 k-mesh, spin-polarised): 2.1 min on 4 vCPUs (AMD EPYC)."]}}